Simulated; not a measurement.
{"formula": "Zr3Ir2Sn3", "space_group": "P-62m", "property": "electric field gradients and quadrupole couplings", "method": {"name": "r²SCAN", "program": "dft", "known_error": "These runs use's own PAW data, which differ from the ground state's."}, "notes": ["The gradients are for atoms at rest. Vzz is the tensor's principal value of largest size. A coupling is the size of eQVzz/h, for the isotope's tabulated quadrupole moment Q (Stone, IAEA, INDC(NDS)-0833, 2021).", "Spin–orbit coupling is left out, which can move the gradients at and beside Ir and Sn. In our tests it moved some heavy elements' by next to nothing, and Bi's in Bi₂Se₃ by over half."], "caution": "Some of these results are doubtful; see the notes after them.", "values": {"sites": {"Zr": {"Vzz_1e21_V_per_m2": 9.7, "asymmetry": 0.24, "isotope": "91Zr", "quadrupole_coupling_size_MHz": 41.3, "highest_NQR_line_MHz": 12.2}, "Ir": {"Vzz_1e21_V_per_m2": 16.8, "asymmetry": 0.0, "Vzz_axis": "along c", "isotope": "191Ir", "quadrupole_coupling_size_MHz": 332, "highest_NQR_line_MHz": 166}, "Sn": {"Vzz_1e21_V_per_m2": -10.9, "asymmetry": 0.16}}}, "structure": {"cell": {"a": 7.592, "c": 3.243}, "sites": [["Zr", "3f", 0.3924, 0, 0], ["Ir", "2d", "1/3", "2/3", 0.5], ["Sn", "3g", 0.7468, 0, 0.5]], "relaxed_in": "r²SCAN", "starting_structure": "a calculated one from the Alexandria database"}, "ground_state": {"method": "r²SCAN", "program": "dft", "energy_above_hull_meV_per_atom": 94, "magnetic_order": "none"}, "notes_on_the_results": {"notes": ["By Löwdin's projections in the DFT code, Ir's d orbitals hold 8.05 electrons, and dxy + dx²−y² − (dxz + dyz)/2 − dz² is +0.07, with z along the axis of Vzz. These counts move charge from anions to cations, so they compare only between sites with like neighbours, and to about 0.03 electron. A positive imbalance makes Vzz more positive, but uneven p orbitals, which aren't counted, often outweigh it.", "The gradient at Ir is less sure than the known error says.", "At Zr and Sn, a coarser mesh of k-points may change the gradient by up to a quarter, or by 0.04 × 10²¹ V/m² where it is small."]}, "run_times": {"this_property": ["r²SCAN single point with electric field gradients (8 atoms, 3,025 k-points): 1.8 min on 4 vCPUs (Intel Xeon).", "r²SCAN single point with electric field gradients on a coarser k-mesh as a check (8 atoms, 1,620 k-points): 35 s on 4 vCPUs (Intel Xeon).", "r²SCAN single point (8 atoms, 735 k-points): 48 s on 4 vCPUs (Intel Xeon).", "Together these used 13 vCPU-minutes."]}}